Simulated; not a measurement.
{"formula": "Ca2Ir2Ge", "space_group": "C2/c", "property": "surface energy and work function", "of": {"face": "(0 0 1)", "terminations": ["Ge, with Ca at 0.80 Å beneath it as cut", "Ca, with Ir at 0.97 Å beneath it as cut"]}, "method": {"name": "r²SCAN on a slab", "program": "dft", "known_error": "In our r²SCAN tests, work functions were 0.2 eV too low on average and up to 0.7 (37 faces of 16 crystals), and five elements' mean surface energies within 21% of measurement; compounds' are untested."}, "notes": ["The surface stress is rough: in our test on one face of a metal, it went from 0.8 to 1.9 N/m with the mesh and the thickness.", "The slab's two sides differ, so its energy and stress are their means, and any pair of numbers is in the order of the terminations.", "The slab is bare and stoichiometric. A learned potential (PET-OMat) chose its cut and starting positions, from which r²SCAN relaxed it, with its middle held. A reconstruction may have been missed, and no other thickness was tried.", "The values leave out spin–orbit coupling."], "structure": {"cell": {"a": 9.733, "b": 5.771, "c": 7.54, "beta": 101.5}, "sites": [["Ca", "8f", 0.1459, 0.1376, 0.1415], ["Ir", "8f", 0.1369, 0.3509, 0.5104], ["Ge", "4e", 0, 0.5815, 0.25]], "relaxed_in": "r²SCAN", "starting_structure": "a calculated one from the Open Quantum Materials Database", "slab": {"atoms": 20, "thickness_A": 14.8, "surface_cell": {"a": 5.66, "b": 5.66, "gamma": 61.3}}}, "values": {"mean_surface_energy_J_per_m2": 1.33, "work_function_eV": [3.51, 2.51], "mean_tensile_surface_stress_averaged_over_directions_N_per_m": 1.9, "outer_atoms_move_out_from_slab_middle_A": [{"Ge": -0.23}, {"Ca": 0.01}]}, "ground_state": {"method": "r²SCAN", "program": "dft", "energy_above_hull_meV_per_atom": 0, "magnetic_order": "none"}, "notes_on_the_results": {"notes": ["The cut breaks 14.2 Ca–Ir (3.02 to 3.06 Å), 10.7 Ca–Ca (3.55 to 3.71 Å), 10.7 Ca–Ge (3.12 to 3.42 Å) and 7.1 Ir–Ge (2.48 to 2.52 Å) bonds per nm², besides 3.6 Ca–Ge (3.67 Å) contacts, for the two new faces together.", "Another cut of this face gives 1.28 J/m²."]}, "run_times": {"this_property": ["The learned potential PET-OMat, first guess at the structure, which DFT may not use (10 atoms): 20 s on 4 vCPUs (Intel Xeon).", "The learned potential PET-OMat, screening and relaxations of candidate slabs, 3 runs (at most 112 atoms): from 30 s (1 face) to 2.9 min (15 faces) on 16 vCPUs (Intel Xeon), summing to 4.0 min.", "r²SCAN relaxation in a fixed cell, 4 runs (cell with vacuum): from 45 s (30 atoms, 35 k-points, 6 steps) to 81 s (40 atoms, 28 k-points, 7 steps) on 16 vCPUs (AMD EPYC), summing to 4.0 min.", "r²SCAN single point, 8 runs: from 16 s (10 atoms, 900 k-points) to 88 s (40 atoms, 60 k-points, cell with vacuum) on 16 vCPUs (AMD EPYC), summing to 6.5 min.", "Together these used 3.9 vCPU-hours.", "These runs were for 4 cuts of its faces together."]}}